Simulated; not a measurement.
{"formula": "BaMgS2", "space_group": "Cmcm", "property": "orbital make-up of the electronic states", "method": {"name": "r²SCAN+rVV10, with Löwdin's projections of the states", "program": "our DFT code", "known_error": "In our tests on 61 crystals, our DFT code and VASP agreed within 0.05 eV on a centre and 1 point on a share nine times in ten, but another choice of orbitals often changes a share by 10 to 60% of itself, and typically moves a centre by 0.1 eV, or by 0.3 for an early metal's d and 0.7 for a metal's p."}, "notes": ["Our DFT code projects the states on free atoms' orbitals, made orthogonal by Löwdin's method, and our own script averages over energy, so counts and shares are approximate.", "A shell's centre is the mean energy of the middle 80% of its filled states, over all its element's atoms, and its marks are the means around their 10% and 90% points. Its count includes its share of the bonds, so a formally empty shell has one too.", "Energies are from the valence-band top, and states are counted down to −17 eV. A shell may have gaps between its marks, so its centre is a mean and needn't be a level. Weight in a distant band can pull a mark far out, and the centre too.", "The shares of the highest filled and the lowest empty state are means over any states that are degenerate with them. Those within 0.3 eV can differ, since a flatter band nearby can outweigh that state.", "The rest of the states lies in shells that aren't named, such as most elements' outer s, or in no orbital, as between the atoms. Most metals' empty p shells aren't projected on, so their neighbours' counts and shares take in part of that weight.", "The empty d shell of Ba is projected on for the shares, and not for the counts.", "The d shell of Ba is wide enough to take in part of the neighbours' states, so its weight in the filled states can be too high.", "These states are calculated without spin–orbit coupling, which would split Ba 5p.", "The remaining notes are on the crystal's structure and ground state.", "The gap in r²SCAN+rVV10 is typically 20 to 30% too narrow, by our tests."], "values": {"filled_shells": {"Ba 5p": {"electrons_per_atom": 6.0, "centre_eV": -11.89, "lower_mark_eV": -12.6, "upper_mark_eV": -10.8}, "S 3p": {"electrons_per_atom": 5.5, "centre_eV": -1.47, "lower_mark_eV": -3.0, "upper_mark_eV": -0.5}}, "shares_within_0.3_eV_of_the_valence_band_top_percent": {"S 3p": 96, "Ba 5d": 2, "the rest": 2}, "shares_within_0.3_eV_of_the_conduction_band_bottom_percent": {"Ba 5d": 86, "S 3p": 2, "the rest": 11}, "shares_of_the_highest_filled_state_percent": {"S 3p": 98, "Ba 5d": 1, "the rest": 1}, "shares_of_the_lowest_empty_state_percent": {"Ba 5d": 88, "S 3p": 1, "the rest": 11}}, "structure": {"cell": {"a": 4.136, "b": 14.124, "c": 7.123}, "sites": [["Ba", "4c", 0, 0.3798, 0.25], ["Mg", "4c", 0, 0.1153, 0.25], ["S", "4a", 0, 0, 0], ["S", "4c", 0, 0.7077, 0.25]], "relaxed_in": "r²SCAN+rVV10", "starting_structure": "a calculated one, made by putting other elements into a structure from the Materials Project or the Crystallography Open Database and relaxing it with the learned potential PET-OMat"}, "ground_state": {"method": "r²SCAN+rVV10", "program": "our DFT code", "energy_above_hull_meV_per_atom": 23, "magnetic_order": "none"}, "notes_on_the_results": {"notes": ["The highest energy at which Ba 5p holds most of the states is −11.50 eV, with no empty range between that and the next filled states.", "The remaining notes are on the crystal's structure and ground state.", "Another structure of this formula, one from OQMD in space group Pmmn, lies 5 meV per atom below the crystal."]}, "run_times": {"this_property": ["Our DFT code, r²SCAN+rVV10 single point with density of states, 2 runs (8 atoms, 196 k-points, 1,568-point k-mesh for the density of states): 19 to 21 s each on 16 vCPUs (AMD EPYC).", "Of these, the runs added for the analysis of the shells (methods run: r²SCAN+rVV10) used 5.1 vCPU-minutes.", "Of these, the runs added for the analysis of the band edges (methods run: r²SCAN+rVV10) used 5.6 vCPU-minutes.", "A calculation may also rest on runs that weren't added for it."]}}